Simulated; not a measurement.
{"formula": "Hf6SnSb2", "space_group": "P-62m", "property": "Mössbauer parameters", "of": {"nucleus": "121Sb"}, "method": {"name": "r²SCAN", "program": "dft", "known_error": "In our tests its isomer shifts missed 16 measured ones by 0.5 mm/s on average, and its quadrupole couplings missed 83 measured ones of various elements, three of them Sb's, by 10% in the median."}, "notes": ["The parameters are for atoms at rest. Velocities are for the γ ray of 37.13 keV. The coupling is eQVzz, for the ground level's tabulated quadrupole moment Q of −543 mb (Stone, IAEA, INDC(NDS)-0833, 2021).", "The isomer shift is against InSb, from the density at the nucleus by a straight line that is fitted to the measured shifts of 16 sites. In our tests that line put InSb itself at +0.47 mm/s, and not at zero. How well it ranks similar crystals hasn't been tested.", "Spin–orbit coupling is left out, which can move the gradients at and beside Hf, Sn and Sb. In our tests it moved some heavy elements' by next to nothing, and Bi's in Bi₂Se₃ by over half."], "structure": {"cell": {"a": 7.564, "c": 3.993}, "sites": [["Hf", "3f", 0.4063, 0, 0], ["Hf", "3g", 0.7446, 0, 0.5], ["Sn", "1a", 0, 0, 0], ["Sb", "2d", "1/3", "2/3", 0.5]], "relaxed_in": "r²SCAN", "starting_structure": "a calculated one from the Alexandria database"}, "values": {"sites": {"Sb": {"isomer_shift_mm_per_s": 2.6, "quadrupole_coupling_mm_per_s": -2.11, "Vzz_1e21_V_per_m2": 4.82, "asymmetry": 0, "Vzz_axis": "along c"}}}, "ground_state": {"method": "r²SCAN", "program": "dft", "energy_above_hull_meV_per_atom": 42, "magnetic_order": "none"}, "notes_on_the_results": {"notes": ["By Löwdin's projections, Sb's valence shell holds 1.41 s and 3.69 p electrons, of which the p orbital along the axis of Vzz holds 1.21 electrons, and the two across it 1.24 each on average. These counts move charge from anions to cations, so they compare only between sites with like neighbours, and to about 0.03 electron. In our tests an imbalance of under 0.2 electron followed the gradient poorly. In a few test crystals an s electron was worth about −19 mm/s of shift, and a p electron +1."]}, "run_times": {"this_property": ["r²SCAN single point with electric field gradients (9 atoms, 2,541 k-points): 25 s on 16 vCPUs (AMD EPYC).", "r²SCAN single point with electric field gradients (9 atoms, 1,296 k-points): 75 s on 4 vCPUs (Intel Xeon).", "r²SCAN single point (9 atoms, 637 k-points): 77 s on 4 vCPUs (Intel Xeon).", "Together these used 17 vCPU-minutes."]}}